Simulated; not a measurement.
{"formula": "Ir4SnSi3", "space_group": "Pm", "property": "orbital make-up of the electronic states", "method": {"name": "r²SCAN, with Löwdin's projections of the states", "program": "our DFT code", "known_error": "In our tests on 61 crystals, our DFT code and VASP agreed within 0.05 eV on a centre and 1 point on a share nine times in ten, but another choice of orbitals often changes a share by 10 to 60% of itself, and typically moves a centre by 0.1 eV, or by 0.3 for an early metal's d and 0.7 for a metal's p."}, "notes": ["Our DFT code projects the states on free atoms' orbitals, made orthogonal by Löwdin's method, and our own script averages over energy, so counts and shares are approximate.", "A shell's centre is the mean energy of the middle 80% of its filled states, over all its element's atoms, and its marks are the means around their 10% and 90% points. Its count includes its share of the bonds, so a formally empty shell has one too.", "Energies are from the Fermi level, and states are counted down to −12 eV, or −17 for Sn 5s, Sn 5p and Si 3p. A shell may have gaps between its marks, so its centre is a mean and needn't be a level. Weight in a distant band can pull a mark far out, and the centre too.", "Densities of states are of both spins, and are converged to about 5%, except beside narrow peaks and in dips. Those at the Fermi level are averaged over about 0.1 eV, so beside a steep edge they take in its tail.", "The rest of the states lies in shells that aren't named, such as most elements' outer s, or in no orbital, as between the atoms. Most metals' empty p shells aren't projected on, so their neighbours' counts and shares take in part of that weight.", "These states are calculated without spin–orbit coupling, which would split Ir 5d and Sn 5p."], "structure": {"cell": {"a": 5.588, "b": 3.486, "c": 6.389, "beta": 90.96}, "sites": [["Ir", "1a", 0, 0, 0], ["Ir", "1a", 0.4911, 0, 0.0574], ["Ir", "1b", 0.0234, 0.5, 0.5506], ["Ir", "1b", 0.4975, 0.5, 0.4314], ["Sn", "1a", 0.6895, 0, 0.6869], ["Si", "1a", 0.1917, 0, 0.3397], ["Si", "1b", 0.2979, 0.5, 0.8519], ["Si", "1b", 0.8201, 0.5, 0.1938]], "relaxed_in": "r²SCAN", "starting_structure": "a calculated one from the Open Quantum Materials Database"}, "values": {"filled_shells": {"Ir 5d": {"electrons_per_atom": 8.1, "centre_eV": -3.11, "lower_mark_eV": -6.0, "upper_mark_eV": -0.9}, "Sn 5s": {"electrons_per_atom": 1.3, "centre_eV": -8.16, "lower_mark_eV": -10.7, "upper_mark_eV": -3.3}, "Sn 5p": {"electrons_per_atom": 2.6, "centre_eV": -4.12, "lower_mark_eV": -8.4, "upper_mark_eV": -1.0}, "Si 3p": {"electrons_per_atom": 2.6, "centre_eV": -4.38, "lower_mark_eV": -7.9, "upper_mark_eV": -1.3}}, "states_at_the_fermi_level_per_eV_per_atom": 0.48, "mean_states_per_eV_per_atom_in_ranges_from_the_fermi_level": {"−1.5 to 0 eV": 0.73, "−0.3 to 0 eV": 0.52, "0 to 0.3 eV": 0.38, "0 to 1.5 eV": 0.2}, "shares_at_the_fermi_level_percent": {"Ir 5d": 58, "Si 3p": 20, "Sn 5p": 9, "Sn 5s": 2, "the rest": 11}, "states_at_the_fermi_level_per_eV_per_atom_of_its_element": {"Ir 5d": 0.56, "Sn 5s": 0.072, "Sn 5p": 0.35, "Si 3p": 0.26}}, "ground_state": {"method": "r²SCAN", "program": "our DFT code", "energy_above_hull_meV_per_atom": 105, "magnetic_order": "none"}, "notes_on_the_results": {"notes": ["Within 1.5 eV of the Fermi level the density of states, per eV and atom and averaged over about 0.1 eV, is highest (1.02) at −1.45 eV. Within 1.5 eV of the Fermi level it is lowest (0.13) at +1.15 eV."]}, "run_times": {"this_property": ["Our DFT code, r²SCAN single point with density of states (8 atoms, 420 k-points, 2,508-point k-mesh for the density of states): 59 s on 16 vCPUs (Intel Xeon)."]}}